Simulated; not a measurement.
{"formula": "V3O5F", "space_group": "Pm", "property": "orbital make-up of the electronic states", "method": {"name": "r²SCAN+U (U = 1 eV on V), with Löwdin's projections of the states", "program": "our DFT code", "known_error": "In our tests on eleven compounds of Cr to Ni, VASP's U, which acts on other orbitals than our DFT code's, gave the d states 1 to 9 points more of the valence edge, in one made the lowest empty state another band's, and moved the d states' centre up by up to 0.4 eV and the anion's p down by up to 0.6 in the five where those were compared, while another choice of orbitals often changes a share by 10 to 60% of itself."}, "notes": ["Our DFT code projects the states on free atoms' orbitals, made orthogonal by Löwdin's method, and our own script averages over energy, so counts and shares are approximate.", "A shell's centre is the mean energy of the middle 80% of its filled states, over all its element's atoms, and its marks are the means around their 10% and 90% points. Its count includes its share of the bonds, so a formally empty shell has one too.", "What a shell has below the lowest energy that is counted, as in the 2s bands of N, O and F, is left out, so its count can be short.", "Energies are from the valence-band top, and states are counted down to −12 eV. A shell may have gaps between its marks, so its centre is a mean and needn't be a level. Weight in a distant band can pull a mark far out, and the centre too.", "The U lowers the filled states of the shell that it acts on and raises the empty ones, so these figures depend on its size.", "The shares of the highest filled and the lowest empty state are means over any states that are degenerate with them. Those within 0.3 eV can differ, since a flatter band nearby can outweigh that state.", "The rest of the states lies in shells that aren't named, such as most elements' outer s, or in no orbital, as between the atoms. Most metals' empty p shells aren't projected on, so their neighbours' counts and shares take in part of that weight.", "The remaining notes are on the crystal's structure and ground state.", "In our tests on oxides, the gap in r²SCAN with a U missed measured ones by 0.5 eV on average, and was about as often too wide as too narrow.", "r²SCAN+U can choose the wrong magnetic order, or give one to a crystal that really has none."], "caution": "The crystal's structure or ground state is in some doubt; see the notes after the results.", "structure": {"cell": {"a": 6.362, "b": 3.003, "c": 10.106, "beta": 108.27}, "sites": [["V", "1a", 0, 0, 0], ["V", "1a", 0.326, 0, 0.6525], ["V", "1a", 0.6417, 0, 0.3007], ["V", "1b", 0.1564, 0.5, 0.3266], ["V", "1b", 0.4567, 0.5, 0.9766], ["V", "1b", 0.8349, 0.5, 0.6733], ["O", "1a", 0.073, 0, 0.1976], ["O", "1a", 0.2079, 0, 0.4586], ["O", "1a", 0.4118, 0, 0.8479], ["O", "1a", 0.55, 0, 0.1202], ["O", "1a", 0.8731, 0, 0.7928], ["O", "1b", 0.1033, 0.5, 0.6563], ["O", "1b", 0.1799, 0.5, 0.9929], ["O", "1b", 0.4452, 0.5, 0.3243], ["O", "1b", 0.515, 0.5, 0.6511], ["O", "1b", 0.8413, 0.5, 0.3273], ["F", "1a", 0.7446, 0, 0.5274], ["F", "1b", 0.7803, 0.5, 0.9926]], "relaxed_in": "r²SCAN+U (U = 1 eV on V)", "starting_structure": "a calculated one from the Materials Project"}, "values": {"filled_shells": {"V 3d": {"electrons_per_atom": 3.0, "centre_eV": -3.45, "lower_mark_eV": -6.7, "upper_mark_eV": -0.4}, "O 2p": {"electrons_per_atom": 4.9, "centre_eV": -4.39, "lower_mark_eV": -6.4, "upper_mark_eV": -2.5}, "F 2p": {"electrons_per_atom": 5.6, "centre_eV": -6.57, "lower_mark_eV": -7.8, "upper_mark_eV": -4.4}}, "shares_within_0.3_eV_of_the_valence_band_top_percent": {"V 3d": 85, "O 2p": 12, "F 2p": 2, "the rest": 1}, "shares_within_0.3_eV_of_the_conduction_band_bottom_percent": {"V 3d": 87, "O 2p": 11, "F 2p": 1, "the rest": 1}, "shares_of_the_highest_filled_state_percent": {"V 3d": 79, "O 2p": 17, "F 2p": 3, "the rest": 2}, "shares_of_the_lowest_empty_state_percent": {"V 3d": 85, "O 2p": 12, "the rest": 2}, "other_spins_edge_below_the_valence_band_top_eV": 1.73, "other_spins_edge_above_the_conduction_band_bottom_eV": 1.02, "top_and_bottom_have_opposite_spins": false}, "ground_state": {"method": "r²SCAN+U", "program": "our DFT code", "energy_above_hull_meV_per_atom": 18, "magnetic_order": "ferromagnetic"}, "notes_on_the_results": {"notes": ["The remaining notes are on the crystal's structure and ground state.", "The crystal lies 18 meV per atom above another structure of this formula, one from the Materials Project in space group Pmn2_1.", "The electrons with a U may settle in several states, and this is the lowest that a search found in this cell."]}, "run_times": {"this_property": ["Our DFT code, r²SCAN+U single point with density of states (18 atoms, 150 k-points, 972-point k-mesh for the density of states, spin-polarised): 94 s on 16 vCPUs (AMD EPYC)."]}}